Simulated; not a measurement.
{"material": "amorphous Tb₀.₆In₀.₄O₁.₅ on monolayer WSe₂", "family": "amorphous insulators on monolayer channels", "design": {"channel": "WSe2", "host": "Tb", "guest": "In", "share": 0.4, "nitrogen": 0}, "what": "one periodic stack of amorphous Tb₀.₆In₀.₄O₁.₅ and monolayer WSe₂, with two interfaces", "formula": "In20Tb30W12H8O79Se24", "method": "A stack is periodic, with one perfect trigonal prismatic sheet of 12 formula units between the two faces of a film of the insulator. The film was melted and quenched alone by the learned potential PET-MAD, with every mass set to 25 u, and four hydrogens on each face, which extra anions balance (two H₂O in an oxide). Restraints kept it within 21 Å, the anions apart, and each hydrogen on an anion near its face. That potential, with D3's dispersion, laid the sheet on the film and set the stack's height. Then r²SCAN+rVV10 relaxed its atoms for up to about eight steps at Γ, and r²SCAN at one other k-point lined up the sheet and the film's middle by the potentials at their atoms. The insulator's edges are medians over 6 cells of the glass alone, which PET-MAD quenched and r²SCAN relaxed. They are from PBE0 with 1/ε∞ of exact exchange, in one snapshot of PET-MAD's zero-point and 300 K vibrations. The sheet is cut from the 2H crystal, as r²SCAN+rVV10 relaxes that. Its edges are the free sheet's in HSE06, each moved as spin–orbit coupling moves r²SCAN's. The code is our DFT code, but for the crystal, the spin–orbit shifts and the glass's ε∞, which are VASP's.", "check_against_measurements": {"summary": "This method failed its check, against 20 barriers for holes by photoemission on MoS₂ and WS₂ of one or more layers. A change of insulator was 1.31 eV off (root mean square), where 0.5 was allowed and predicting no change gives 1.28. The values were 1.0 eV off, and the worst, one each of TiO₂ and ZnO, 2.5 eV. Three changes of channel on silica were 0.95 eV off, against 0.57. Six conduction edges by internal photoemission were from 0.4 eV too low to 1.4 eV too high. These figures are from before hydrogen was tethered to the anions in the melt. The channel's gap, which the barrier for electrons subtracts, is unchecked, as are the density, the permittivity and the bonds.", "properties": {}}, "known_limit": "Where our DFT code holds a lanthanide's 4f shell in the core, it uses pslibrary's PAW files with an added f projector. That projector was set by agreement with VASP, so a repeat in VASP isn't wholly independent.", "caveats": ["The barriers rest on the dipoles of the film's faces, which the potential and the assumed amount of hydrogen set, and the standard errors leave that out. The potential feels no long-range field, and nothing keeps a film unpolarised. So a stack's barriers are for the film's middle, between faces whose own can differ by 2 eV. An insulator that is grown on a sheet may meet it quite differently, and its screening of the sheet's gap isn't included.", "A stack has a gap if r²SCAN gives it over 0.3 eV at its one k-point. The others are averaged in, and the mean is unsound if they are the majority.", "The learned potential treated Tb as Y. DFT has Tb with its 4f shell in the core, so the edges leave out any 4f levels.", "By our own rule, a cell is partly crystallised if its cations' strongest Bragg peak is over half a perfect crystal's. Glassy ones have 0.15 to 0.4 of it, and some lie between.", "The hybrid's gaps of these glasses can miss those of real films by about 2 eV either way. Silica's is 9.9 eV against a measured 8.9 (Afanas'ev and Stesmans, 2000).", "The quick quench leaves defects in some films, such as molecules of water, or silicon with under four anions."], "this_stack": {"electron_barrier_ev": 1.115, "hole_barrier_ev": 1.377, "r2scan_gap_at_one_k_point_ev": 2.102}, "mean_of_all_stacks": {"electron_barrier_ev": 1.053, "hole_barrier_ev": 1.439, "percent_with_a_gap": 93.75}, "partly_crystallised": false, "strongest_bragg_peak_of_the_cations": 0.253, "closest_pair_across_without_hydrogen": {"atoms": "Se–O", "angstrom": 2.8}, "hydrogens_on_no_anion": 0, "oxygens_with_two_or_more_hydrogens": 0, "quench_ps": 15.3, "structure_from_learned_potential": {"lattice_angstrom": [[11.424, 0.0, 0.0], [-5.712, 9.894, 0.0], [0.0, 0.0, 24.155]], "sites_fractional": [["W", 0.1406, 0.6659, 0.0644], ["Se", 0.8079, 0.3313, 0.9942], ["Se", 0.8059, 0.3327, 0.1313], ["W", 0.3074, 0.9991, 0.0634], ["Se", 0.9749, 0.6682, 0.9957], ["Se", 0.9695, 0.6636, 0.1311], ["W", 0.14, 0.1635, 0.0633], ["Se", 0.8084, 0.8325, 0.9953], ["Se", 0.8067, 0.8319, 0.1336], ["W", 0.3068, 0.4994, 0.0645], ["Se", 0.9727, 0.164, 0.9953], ["Se", 0.9747, 0.1652, 0.1322], ["W", 0.4735, 0.8324, 0.0641], ["Se", 0.1412, 0.4992, 0.9965], ["Se", 0.1389, 0.4981, 0.1335], ["W", 0.474, 0.3315, 0.0624], ["Se", 0.1403, 0.9979, 0.9944], ["Se", 0.1425, 0.9998, 0.1332], ["W", 0.6414, 0.6665, 0.0639], ["Se", 0.3059, 0.3327, 0.9947], ["Se", 0.3073, 0.331, 0.1309], ["W", 0.8071, 0.9976, 0.0643], ["Se", 0.473, 0.665, 0.9956], ["Se", 0.475, 0.667, 0.1327], ["W", 0.6405, 0.1653, 0.0626], ["Se", 0.3066, 0.8312, 0.9952], ["Se", 0.3081, 0.8336, 0.1327], ["W", 0.8054, 0.4979, 0.0623], ["Se", 0.4735, 0.1645, 0.9935], ["Se", 0.4753, 0.1656, 0.1312], ["W", 0.9744, 0.8344, 0.0644], ["Se", 0.6397, 0.5003, 0.9938], ["Se", 0.639, 0.4968, 0.132], ["W", 0.9733, 0.3315, 0.0637], ["Se", 0.6407, 0.9968, 0.9947], ["Se", 0.6399, 0.9998, 0.1322], ["O", 0.0878, 0.8688, 0.8326], ["In", 0.8613, 0.5438, 0.472], ["O", 0.9178, 0.5062, 0.5536], ["O", 0.7607, 0.6381, 0.5075], ["Tb", 0.1953, 0.4745, 0.8243], ["O", 0.501, 0.5201, 0.6573], ["In", 0.4382, 0.8877, 0.71], ["Tb", 0.4807, 0.6119, 0.7399], ["O", 0.2532, 0.0574, 0.4029], ["O", 0.8105, 0.6265, 0.8152], ["Tb", 0.4077, 0.2573, 0.4491], ["Tb", 0.741, 0.5785, 0.7153], ["Tb", 0.657, 0.6403, 0.4249], ["Tb", 0.0854, 0.6705, 0.6844], ["O", 0.7807, 0.1482, 0.4542], ["O", 0.0975, 0.2556, 0.6374], ["Tb", 0.938, 0.3754, 0.7415], ["In", 0.3041, 0.4604, 0.4986], ["Tb", 0.581, 0.5571, 0.5651], ["O", 0.0232, 0.9844, 0.6103], ["Tb", 0.2599, 0.1129, 0.3133], ["Tb", 0.5808, 0.1466, 0.8323], ["O", 0.8158, 0.1947, 0.2436], ["O", 0.4639, 0.9865, 0.6304], ["O", 0.6695, 0.9598, 0.6758], ["In", 0.4695, 0.7964, 0.4855], ["O", 0.2435, 0.6709, 0.8733], ["O", 0.7495, 0.2483, 0.5852], ["O", 0.5391, 0.6063, 0.3492], ["O", 0.1492, 0.2468, 0.3011], ["O", 0.9912, 0.0262, 0.7205], ["O", 0.8823, 0.494, 0.6873], ["Tb", 0.3692, 0.9524, 0.3965], ["In", 0.434, 0.3032, 0.6422], ["In", 0.7271, 0.9977, 0.391], ["O", 0.7416, 0.63, 0.2726], ["O", 0.5923, 0.0616, 0.3695], ["Tb", 0.9759, 0.341, 0.5916], ["O", 0.618, 0.3347, 0.6772], ["O", 0.0374, 0.2733, 0.7836], ["O", 0.6597, 0.344, 0.4468], ["Tb", 0.6137, 0.7341, 0.2781], ["O", 0.7727, 0.6274, 0.622], ["Tb", 0.883, 0.0385, 0.6463], ["O", 0.212, 0.4475, 0.4159], ["In", 0.8273, 0.4738, 0.8537], ["O", 0.2888, 0.1882, 0.704], ["Tb", 0.5846, 0.0703, 0.2789], ["O", 0.4933, 0.8023, 0.7777], ["O", 0.7581, 0.941, 0.312], ["O", 0.8594, 0.6809, 0.3956], ["O", 0.1329, 0.5401, 0.6292], ["O", 0.4111, 0.3139, 0.3576], ["O", 0.4005, 0.9432, 0.8482], ["O", 0.959, 0.167, 0.5417], ["O", 0.8772, 0.9759, 0.8298], ["In", 0.9078, 0.1667, 0.8547], ["Tb", 0.1333, 0.5988, 0.4016], ["In", 0.5545, 0.8416, 0.6042], ["In", 0.153, 0.172, 0.5652], ["O", 0.6525, 0.8263, 0.4433], ["Tb", 0.4782, 0.7949, 0.8673], ["O", 0.2119, 0.2414, 0.4829], ["O", 0.7172, 0.7652, 0.7442], ["O", 0.4037, 0.2398, 0.2436], ["O", 0.1145, 0.7986, 0.6046], ["O", 0.5588, 0.4854, 0.7679], ["O", 0.9751, 0.7719, 0.7153], ["In", 0.7546, 0.4358, 0.6081], ["O", 0.4113, 0.568, 0.8377], ["Tb", 0.3171, 0.4493, 0.3402], ["In", 0.1454, 0.2412, 0.722], ["Tb", 0.004, 0.3805, 0.2843], ["O", 0.0718, 0.7074, 0.4695], ["O", 0.4253, 0.0719, 0.486], ["O", 0.9753, 0.91, 0.5031], ["In", 0.2836, 0.7683, 0.2886], ["In", 0.9182, 0.8456, 0.7836], ["Tb", 0.0145, 0.2733, 0.4498], ["O", 0.5812, 0.0748, 0.7499], ["O", 0.3243, 0.7957, 0.5406], ["O", 0.8076, 0.305, 0.8115], ["O", 0.3284, 0.3864, 0.5794], ["O", 0.2062, 0.5559, 0.31], ["Tb", 0.7115, 0.9506, 0.7679], ["In", 0.9678, 0.0777, 0.3268], ["Tb", 0.1476, 0.9778, 0.6772], ["O", 0.105, 0.5868, 0.7722], ["Tb", 0.7689, 0.305, 0.3789], ["O", 0.1261, 0.4564, 0.521], ["O", 0.292, 0.1117, 0.5985], ["O", 0.6524, 0.7574, 0.8773], ["O", 0.483, 0.8334, 0.2679], ["O", 0.441, 0.512, 0.2535], ["O", 0.0381, 0.9381, 0.3221], ["O", 0.1609, 0.7793, 0.3568], ["In", 0.2177, 0.7969, 0.811], ["O", 0.9939, 0.5241, 0.9004], ["O", 0.6092, 0.9664, 0.532], ["O", 0.922, 0.2388, 0.3537], ["O", 0.2602, 0.4574, 0.7286], ["O", 0.3547, 0.7605, 0.4172], ["O", 0.6892, 0.04, 0.8534], ["Tb", 0.0408, 0.8874, 0.4229], ["In", 0.2956, 0.5035, 0.639], ["O", 0.9327, 0.0359, 0.4152], ["O", 0.0558, 0.3369, 0.8903], ["Tb", 0.6506, 0.1594, 0.6665], ["O", 0.6206, 0.3568, 0.8703], ["Tb", 0.8162, 0.9704, 0.5057], ["In", 0.9157, 0.788, 0.5731], ["O", 0.106, 0.7199, 0.245], ["O", 0.4599, 0.6572, 0.5444], ["In", 0.328, 0.9679, 0.5648], ["O", 0.7501, 0.8568, 0.5847], ["O", 0.6496, 0.2826, 0.3026], ["O", 0.9301, 0.4926, 0.3267], ["O", 0.3693, 0.9938, 0.3031], ["O", 0.9426, 0.4283, 0.4368], ["O", 0.4175, 0.7146, 0.6656], ["O", 0.2498, 0.8627, 0.7265], ["O", 0.8687, 0.2248, 0.6776], ["Tb", 0.5715, 0.416, 0.2899], ["Tb", 0.5923, 0.537, 0.8505], ["Tb", 0.9421, 0.6953, 0.309], ["Tb", 0.6426, 0.178, 0.508], ["O", 0.4852, 0.4794, 0.4699], ["In", 0.1274, 0.6445, 0.5466], ["O", 0.5644, 0.3547, 0.5661], ["H", 0.1139, 0.7375, 0.2059], ["H", 0.3605, 0.2649, 0.2154], ["H", 0.8353, 0.1444, 0.2168], ["H", 0.3919, 0.4817, 0.2193], ["H", 0.0046, 0.441, 0.8999], ["H", 0.1513, 0.6282, 0.8908], ["H", 0.7425, 0.8368, 0.8726], ["H", 0.1246, 0.9403, 0.8596]]}, "structure_after_r2scan": {"lattice_angstrom": [[11.424, 0.0, 0.0], [-5.712, 9.894, 0.0], [0.0, 0.0, 24.155]], "sites_fractional": [["W", 0.1263, 0.6684, 0.0635], ["Se", 0.7947, 0.3346, 0.9923], ["Se", 0.7921, 0.3362, 0.1309], ["W", 0.2943, 0.0027, 0.062], ["Se", 0.9616, 0.6714, 0.9936], ["Se", 0.9552, 0.6658, 0.1309], ["W", 0.1269, 0.1675, 0.062], ["Se", 0.7949, 0.8362, 0.9941], ["Se", 0.7928, 0.8348, 0.1335], ["W", 0.2932, 0.5016, 0.0637], ["Se", 0.9581, 0.1668, 0.9941], ["Se", 0.9621, 0.1686, 0.1313], ["W", 0.4597, 0.8358, 0.0631], ["Se", 0.1284, 0.5023, 0.9956], ["Se", 0.1255, 0.501, 0.1334], ["W", 0.4603, 0.3346, 0.0613], ["Se", 0.1259, 0.0007, 0.993], ["Se", 0.1286, 0.0028, 0.1321], ["W", 0.6281, 0.6696, 0.063], ["Se", 0.2922, 0.3359, 0.9928], ["Se", 0.2937, 0.3334, 0.1307], ["W", 0.7926, 0.0004, 0.0637], ["Se", 0.4595, 0.668, 0.9944], ["Se", 0.4615, 0.6705, 0.1321], ["W", 0.6271, 0.1688, 0.0613], ["Se", 0.2922, 0.8344, 0.9937], ["Se", 0.2947, 0.8375, 0.1317], ["W", 0.7923, 0.5012, 0.0609], ["Se", 0.46, 0.1679, 0.9917], ["Se", 0.4621, 0.1687, 0.1305], ["W", 0.9597, 0.8362, 0.0635], ["Se", 0.6261, 0.5038, 0.9924], ["Se", 0.6263, 0.4997, 0.131], ["W", 0.9599, 0.3353, 0.0628], ["Se", 0.6269, 0.9999, 0.9934], ["Se", 0.6257, 0.0033, 0.132], ["O", 0.0913, 0.8675, 0.8338], ["In", 0.8649, 0.5429, 0.4721], ["O", 0.9223, 0.5074, 0.5535], ["O", 0.7663, 0.6394, 0.5074], ["Tb", 0.1997, 0.474, 0.8267], ["O", 0.5052, 0.5197, 0.6582], ["In", 0.4422, 0.887, 0.7103], ["Tb", 0.483, 0.611, 0.7407], ["O", 0.256, 0.0563, 0.4021], ["O", 0.8147, 0.6247, 0.8146], ["Tb", 0.4099, 0.2549, 0.449], ["Tb", 0.744, 0.5762, 0.7153], ["Tb", 0.6602, 0.6377, 0.4248], ["Tb", 0.0916, 0.6703, 0.6848], ["O", 0.7837, 0.1464, 0.4541], ["O", 0.1026, 0.2548, 0.6385], ["Tb", 0.9486, 0.3749, 0.7419], ["In", 0.308, 0.4603, 0.4988], ["Tb", 0.5858, 0.5579, 0.5656], ["O", 0.0277, 0.9821, 0.6104], ["Tb", 0.2635, 0.1107, 0.3124], ["Tb", 0.5828, 0.1453, 0.8335], ["O", 0.8191, 0.1965, 0.2403], ["O", 0.4677, 0.9863, 0.6306], ["O", 0.6706, 0.957, 0.6761], ["In", 0.4725, 0.7961, 0.485], ["O", 0.2499, 0.671, 0.8759], ["O", 0.7544, 0.2482, 0.586], ["O", 0.5435, 0.603, 0.3478], ["O", 0.151, 0.2473, 0.2999], ["O", 0.9951, 0.0236, 0.7213], ["O", 0.888, 0.4907, 0.6872], ["Tb", 0.373, 0.9506, 0.396], ["In", 0.4387, 0.3029, 0.6428], ["In", 0.7306, 0.9963, 0.3912], ["O", 0.7442, 0.6303, 0.2706], ["O", 0.5964, 0.0612, 0.3696], ["Tb", 0.9797, 0.3392, 0.5928], ["O", 0.6229, 0.3374, 0.6782], ["O", 0.0429, 0.2684, 0.7861], ["O", 0.661, 0.344, 0.4463], ["Tb", 0.6168, 0.7336, 0.2774], ["O", 0.7781, 0.6275, 0.622], ["Tb", 0.8861, 0.0348, 0.6468], ["O", 0.2146, 0.4469, 0.4156], ["In", 0.8327, 0.4723, 0.8527], ["O", 0.2949, 0.1884, 0.7057], ["Tb", 0.5931, 0.0663, 0.2786], ["O", 0.4974, 0.8029, 0.7786], ["O", 0.7584, 0.9474, 0.3094], ["O", 0.8629, 0.6781, 0.3945], ["O", 0.1373, 0.5389, 0.6291], ["O", 0.4134, 0.3119, 0.3573], ["O", 0.4034, 0.9425, 0.8501], ["O", 0.9627, 0.1648, 0.5425], ["O", 0.8809, 0.9732, 0.8317], ["In", 0.9118, 0.1637, 0.8559], ["Tb", 0.134, 0.5961, 0.4004], ["In", 0.5565, 0.8398, 0.6042], ["In", 0.1575, 0.1707, 0.5655], ["O", 0.6549, 0.824, 0.4423], ["Tb", 0.4849, 0.7963, 0.8682], ["O", 0.2145, 0.2409, 0.4831], ["O", 0.7198, 0.7638, 0.7457], ["O", 0.402, 0.2452, 0.2415], ["O", 0.1211, 0.7984, 0.6049], ["O", 0.5605, 0.482, 0.7685], ["O", 0.9779, 0.7696, 0.7154], ["In", 0.7598, 0.4359, 0.6084], ["O", 0.4165, 0.5689, 0.8384], ["Tb", 0.3192, 0.4482, 0.3397], ["In", 0.1497, 0.239, 0.7231], ["Tb", 0.0066, 0.3783, 0.2839], ["O", 0.0762, 0.7074, 0.4692], ["O", 0.4276, 0.0697, 0.4861], ["O", 0.9824, 0.9109, 0.5034], ["In", 0.2854, 0.7671, 0.2873], ["In", 0.9215, 0.8433, 0.7843], ["Tb", 0.0184, 0.2712, 0.4503], ["O", 0.585, 0.0734, 0.7511], ["O", 0.328, 0.7952, 0.5403], ["O", 0.8143, 0.3025, 0.8116], ["O", 0.3333, 0.3863, 0.5795], ["O", 0.2089, 0.5557, 0.3093], ["Tb", 0.7167, 0.9521, 0.7682], ["In", 0.9705, 0.0765, 0.3261], ["Tb", 0.1524, 0.9768, 0.6784], ["O", 0.111, 0.5885, 0.7743], ["Tb", 0.7703, 0.3032, 0.3787], ["O", 0.1294, 0.4544, 0.5211], ["O", 0.2969, 0.1119, 0.5995], ["O", 0.6594, 0.7574, 0.8788], ["O", 0.4835, 0.8304, 0.2655], ["O", 0.4421, 0.5145, 0.252], ["O", 0.0399, 0.9366, 0.3203], ["O", 0.1652, 0.7812, 0.3561], ["In", 0.2219, 0.7962, 0.8123], ["O", 0.9949, 0.5227, 0.902], ["O", 0.6124, 0.9651, 0.5318], ["O", 0.9261, 0.2384, 0.3537], ["O", 0.2583, 0.4559, 0.7296], ["O", 0.3575, 0.7569, 0.4165], ["O", 0.6915, 0.0374, 0.8548], ["Tb", 0.0448, 0.8854, 0.4224], ["In", 0.2987, 0.5017, 0.6394], ["O", 0.9351, 0.0321, 0.4141], ["O", 0.059, 0.3337, 0.893], ["Tb", 0.6543, 0.1603, 0.6675], ["O", 0.6276, 0.3569, 0.8727], ["Tb", 0.8197, 0.9673, 0.506], ["In", 0.923, 0.7861, 0.573], ["O", 0.1065, 0.7118, 0.2427], ["O", 0.4625, 0.6564, 0.5437], ["In", 0.3307, 0.9665, 0.5655], ["O", 0.7514, 0.8528, 0.585], ["O", 0.6508, 0.2798, 0.3011], ["O", 0.9348, 0.4926, 0.3277], ["O", 0.3747, 0.9935, 0.3015], ["O", 0.9444, 0.4256, 0.4377], ["O", 0.4187, 0.7129, 0.6657], ["O", 0.2548, 0.8635, 0.7279], ["O", 0.8722, 0.22, 0.6787], ["Tb", 0.5734, 0.4155, 0.2895], ["Tb", 0.5983, 0.5369, 0.8511], ["Tb", 0.9446, 0.6947, 0.3078], ["Tb", 0.646, 0.1786, 0.5084], ["O", 0.4885, 0.4781, 0.47], ["In", 0.132, 0.6429, 0.5462], ["O", 0.5695, 0.3535, 0.5662], ["H", 0.1201, 0.754, 0.207], ["H", 0.3521, 0.2793, 0.2216], ["H", 0.8409, 0.1338, 0.2228], ["H", 0.3891, 0.49, 0.2187], ["H", 0.0062, 0.4402, 0.9016], ["H", 0.1589, 0.6304, 0.8935], ["H", 0.749, 0.8372, 0.873], ["H", 0.1274, 0.9385, 0.8611]]}, "definitions": "The barrier for holes is the channel's valence edge less the insulator's, and that for electrons is the insulator's conduction edge less the channel's. By our own rule, the glass's valence edge passes over one filled level for every 20 anions, which in oxides usually puts it 0.2 to 0.7 eV under the highest, and with nitrogen can put it further. Its conduction edge passes over up to as many empty levels that are spread over fewer than ten atoms.", "run_times": ["r²SCAN and HSE06 on the channel in our DFT code, 2 runs (3 to 12 atoms): 24 to 45 s each on 16 vCPUs (AMD EPYC, Intel Xeon).", "melt, quench and vibrations of the glass with PET-MAD, 6 runs (100 atoms): 1,605 to 2,419 s each on 4 vCPUs (AMD EPYC).", "r²SCAN relaxation of the glass in our DFT code, 6 runs (100 atoms): 94 to 527 s each on 16 vCPUs (AMD EPYC).", "levels of the glass in our DFT code, once with HSE06 and twice with dielectric-dependent PBE0, 6 runs (100 atoms): 306 to 399 s each on 16 vCPUs (AMD EPYC, Intel Xeon).", "melt and quench of the film with PET-MAD, 16 runs (137 atoms): 2,059 to 2,475 s each on 4 vCPUs (AMD EPYC).", "relaxation of the sheet on the film with PET-MAD and D3, 16 runs (173 atoms): 570 to 3,611 s each on 4 vCPUs (AMD EPYC).", "r²SCAN+rVV10 relaxation of the stack in our DFT code, 16 runs (173 atoms): 100 to 329 s each on 16 vCPUs (AMD EPYC, Intel Xeon)."]}